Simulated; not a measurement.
{"formula": "LaRh", "space_group": "Cmcm", "property": "surface energy and work function", "of": {"face": "(0 0 1)", "termination": "LaRh, with LaRh at 2.06 Å beneath it as cut"}, "method": {"name": "r²SCAN on a slab", "program": "dft", "known_error": "In our r²SCAN tests, work functions were 0.2 eV too low on average and up to 0.7 (37 faces of 16 crystals), and five elements' mean surface energies within 21% of measurement; compounds' are untested."}, "notes": ["The surface stress is rough: in our test on one face of a metal, it went from 0.8 to 1.9 N/m with the mesh and the thickness.", "The slab is bare and stoichiometric. A learned potential (PET-OMat) chose its cut and starting positions, from which r²SCAN relaxed it. A reconstruction may have been missed, and no other thickness was tried."], "values": {"surface_energy_J_per_m2": 1.15, "work_function_eV": 2.89, "tensile_surface_stress_averaged_over_directions_N_per_m": 1.3, "outer_atoms_move_out_from_slab_middle_A": {"La": -0.02, "Rh": -0.14}}, "structure": {"cell": {"a": 3.972, "b": 11.518, "c": 4.13}, "sites": [["La", "4c", 0, 0.1383, 0.25], ["Rh", "4c", 0, 0.4118, 0.25]], "relaxed_in": "r²SCAN", "starting_structure": "a calculated one from the Materials Project", "slab": {"atoms": 16, "thickness_A": 16.5, "surface_cell": {"a": 3.97, "b": 6.09, "gamma": 109.0}}}, "ground_state": {"method": "r²SCAN", "program": "dft", "energy_above_hull_meV_per_atom": 43, "magnetic_order": "none"}, "notes_on_the_results": {"notes": ["The cut breaks 17.5 La–Rh (2.92 Å), 13.1 La–La (3.80 to 3.85 Å) and 4.4 Rh–Rh (2.90 Å) bonds per nm², for the two new faces together.", "Another cut of this face gives 1.22 J/m².", "The remaining notes are on the crystal's structure and ground state.", "The crystal lies 43 meV per atom above another structure of this formula, one from Alexandria in space group P6_3/mmc."]}, "run_times": {"this_property": ["The learned potential PET-OMat, first guess at the structure, which DFT may not use (4 atoms): 7 s on 4 vCPUs (Intel Xeon).", "The learned potential PET-OMat, screening and relaxations of candidate slabs, 3 runs (at most 112 atoms): from 31 s (1 face) to 78 s (12 faces) on 16 vCPUs (Intel Xeon), summing to 2.4 min.", "r²SCAN relaxation in a fixed cell, 4 runs (cell with vacuum): from 19 s (12 atoms, 90 k-points, 4 steps) to 3.3 min (32 atoms, 30 k-points, 6 steps) on 16 vCPUs (AMD EPYC), summing to 5.3 min.", "r²SCAN single point, 5 runs: from 19 s (12 atoms, 196 k-points, cell with vacuum) to 2.2 min (32 atoms, 63 k-points, cell with vacuum) on 16 vCPUs (AMD EPYC), summing to 4.0 min.", "r²SCAN single point, 3 runs (4 atoms): from 19 s (3,136 k-points) to 39 s (2,268 k-points) on 4 vCPUs (AMD EPYC), summing to 93 s.", "Together these used 3.2 vCPU-hours.", "These runs were for 4 cuts of its faces together."]}}